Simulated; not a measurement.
{"step": "RuCl4* + H* → RuCl3* + HCl*", "face": "RuAl(110)", "about": "Part of a network of reactions for the thermal atomic layer deposition of RuAl on itself. The slab was cut from the crystal at rev-vdW-DF2's lattice (a = 2.993 Å), and is 6.3 Å thick, with its lowest 50% of atoms held and Al and Ru outermost. In rev-vdW-DF2 its surface energy is 42% above that of the lowest face that was tried, (100), at chemical potentials midway between those of the film's equilibria with its two neighbouring solids. In rev-vdW-DF2's tests of this slab with Cl, CO and an adatom, a finer k-mesh than the energies' moved an energy of adsorption by up to 0.007 eV (0.4%), a wider cell (where the site was the same) by 0.01 eV (0.6%), and more held layers by 0.05 eV (2.7%), where the percentages are of those energies' mean size. The clean slab has no moment in rev-vdW-DF2, but r²SCAN+rVV10 has a magnetic state that is 1 meV an atom lower, which isn't used.", "method": "Plane-wave PAW DFT in our DFT code. rev-vdW-DF2 made the structures and vibrations, from starts that learned potentials proposed, and r²SCAN+rVV10, optB88-vdW and RPBE are single points on those structures. optB88-vdW is close kin to rev-vdW-DF2, so their agreement shows little, and RPBE has no dispersion, so it binds large fragments too weakly. A star marks what is adsorbed. Each fragment is alone in its cell on a clean face, where a film that grows is crowded and rough. Energies are electronic, with no zero-point energy unless they say so. The slab is Al32Ru32, with its lowest 32 atoms held, in a cell of 1.01 nm² by 22.5 Å, with a dipole correction. Its k-mesh is 2×2 shifted for structures and 3×3 for energies, which are extrapolated from a Gaussian smearing of 0.2 eV. Each energy had a search for lower electronic states. rev-vdW-DF2's also tested for a magnet, and the other methods have spin only where it found one. Wavenumbers are with the slab held still, so by the reduced mass the stretch of a bond to one of its atoms is too low, by up to about half where that atom is much the lighter. Reactants and products are each at their lowest found, and apart, from runs that aren't among those timed here. For a metal complex that any cycle doses, a whole silane, H2, O2, O3 and N2O, that is only among the forms in which it lands from the gas. Atoms count as bonded within 1.22 times the sum of their covalent radii plus 0.1 Å, and hollows of different stacking aren't told apart.", "search": "The learned potential PET-MAD began 36 scans and 80 guesses with the bonds half made, and refined the lowest, which it also tried at 24 other places. Another learned potential climbed from 32 copies of the lowest tops. DFT tried 1 of the lowest paths, and a lower one may exist. Moves between sites and conformers are taken to be faster than the step. One calculator jumped between all these structures, which is the likely cause of any warning on its trajectory's energy.", "known_errors": ["Against 15 barriers of small molecules on Ru, Rh, Ir and NiAl, derived from measurements (three are those of functionals that match molecular beams, one of them RPBE), the mean absolute error was 0.41 eV (46% of the mean size) in rev-vdW-DF2, 0.50 (55%) in r²SCAN+rVV10, 0.35 (39%) in optB88-vdW and 0.16 (18%) in RPBE. On average rev-vdW-DF2 put the 7 from the gas 0.56 eV (77%) too low, the 5 splittings on the surface 0.29 eV (31%) too low and the 3 recombinations 0.28 eV (22%) too high. In rev-vdW-DF2, 29 differences between them of over 0.2 eV (0.87 on average) were 58% off, and 86% had the right sign. So rev-vdW-DF2 missed our pass mark (0.2 eV and 25%, with differences under 50% off and 85% right in sign). RPBE met it. Trends between faces are barely tested. No measured case had a halogen, a precursor or a large ligand, or was on Mo or a silicide.", "In all 26 whole reactions that were checked against tabulated enthalpies (of metal halides, carbonyls and RuO₄), all four methods put the way from the gaseous precursor to the film too far uphill, by a mean 1.6 to 1.9 eV a molecule (47% to 57% of the mean size). Their spread doesn't show this error, and how it's shared among the steps is unknown.", "A random 162 steps were searched again on PET-MAD alone, about three times as hard and from another seed. In rev-vdW-DF2 its top was over 0.1 eV lower (about 14% of a typical barrier) in 24, and that much higher in 11. Only 10 of the lower ones were converged saddles that lead to the products, and those were at most 0.5 eV lower.", "As a test of the program alone, VASP made r²SCAN+rVV10 single points on the same structures for 1099 steps of smaller fragments without spin. Its barriers differed from our DFT code's by a mean 0.004 eV (0.6% of their mean size), and by at most 0.03."], "outcome": "On the lowest proposed path DFT couldn't converge this step's saddle, so the barrier is only an estimate, which may be too high or too low. The top is no stationary point: DFT relaxed it with its reacting coordinates held where PET-MAD's path was highest, and with springs on any other bond within the adsorbate that was about to part. Its distances from the slab were held too, as a first relaxation slid away from that point or was otherwise unsound. ", "reaction_energy_eV": {"rev-vdW-DF2": 1.96, "r²SCAN+rVV10": 2.15, "optB88-vdW": 1.99, "RPBE": 1.9, "range": "0.25 eV, 12% of their mean size (0.19 eV without RPBE)", "signs": "agree"}, "in_rev-vdW-DF2": {"apart": {"RuCl4*": "Ru to 1 Al; Cl to 1 Ru (×4)", "H*": "H to 2 Ru", "RuCl3*": "Ru to 2 Al and 2 Ru; Cl to 1 Ru; Cl to 2 Ru (×2)", "HCl*": "Cl to 1 Ru"}, "at_the_top": {"bonds_to_the_slab_Å": {"Ru1–Al(s)": [2.49, 2.54], "Ru1–Ru(s)": [2.78, 2.85], "Cl2–Ru(s)": [2.67], "Cl3–Ru(s)": [2.37], "Cl4–Al(s)": [2.52], "Cl4–Ru(s)": [2.57], "Cl5–Ru(s)": [2.37]}, "own_bonds_Å": {"Ru1–Cl3": 2.33, "Ru1–Cl4": 2.69, "Ru1–Cl5": 2.31, "Cl2–H6": 1.3}, "bader_charge_e": -1.72, "bader_charges_e": {"Ru1": -0.18, "Cl2": -0.27, "Cl3": -0.47, "Cl4": -0.61, "Cl5": -0.46, "H6": 0.26}, "work_function_eV": {"clean": 4.91, "with_it": 4.72}, "d_band_centre_of_the_bonded_atoms_when_clean_eV": -0.83, "moment_of_the_cell_μB": 0.8, "largest_move_of_a_slab_atom_Å": 0.21, "wavenumbers_cm-1": "230i 42i 36 44 51 66 77 103 109 116 152 181 212 220 279 310 318 2707", "structure_Å": "Ru1 0.00 0.00 1.95; Cl2 2.81 1.26 2.63; Cl3 -1.38 1.81 2.41; Cl4 -2.13 -1.64 2.11; Cl5 1.37 -1.80 2.44; H6 3.68 1.99 3.26; Al(s) -0.93 -1.16 -0.05; Al(s) 0.90 1.23 -0.09; Ru(s) -1.72 1.34 0.11; Ru(s) 1.67 -1.29 0.15; Ru(s) 3.47 1.25 0.05; Ru(s) -3.52 -1.16 0.00"}}, "doubts": ["Some of these results are doubtful; see the notes after them."], "notes_on_the_results": {"doubts": ["The top has a moment, but r²SCAN+rVV10 would make the whole slab a magnet. So that method ran without spin, and its energy includes rev-vdW-DF2's change with spin, of -0.02 eV."]}, "run_times": ["a search for a fragment's poses with the learned potential PET-MAD (69 atoms): 853 s on 16 vCPUs (Intel Xeon).", "a search for a step's saddles with the learned potential PET-MAD (70 atoms): 1,907 s on 16 vCPUs (AMD EPYC).", "rev-vdW-DF2 search for a saddle and its ends in our DFT code, with the learned potential PET-MAD choosing the steps (70 atoms): 4,125 s on 16 vCPUs (AMD EPYC).", "rev-vdW-DF2 relaxation of a slab in our DFT code (64 atoms): 22 s on 16 vCPUs (AMD EPYC).", "rev-vdW-DF2 single point on a slab in our DFT code, with a search for lower electronic states, 4 runs (64 to 70 atoms): 35 to 566 s each on 16 vCPUs (AMD EPYC, Intel Xeon).", "r²SCAN+rVV10 single point on a slab in our DFT code, with a search for lower electronic states, 2 runs (64 to 70 atoms): 60 to 123 s each on 16 vCPUs (AMD EPYC).", "optB88-vdW single point on a slab in our DFT code, with a search for lower electronic states, 2 runs (64 to 70 atoms): 61 to 214 s each on 16 vCPUs (AMD EPYC, Intel Xeon).", "RPBE single point on a slab in our DFT code, with a search for lower electronic states, 2 runs (64 to 70 atoms): 22 to 347 s each on 16 vCPUs (Intel Xeon).", "searches for saddles and their ends with a learned potential, and not DFT (70 atoms): 20 s on one shared H100.", "rev-vdW-DF2 relaxation of a held top in our DFT code, with the learned potential PET-MAD choosing the steps (70 atoms): 170 s on 16 vCPUs (AMD EPYC).", "rev-vdW-DF2 force constants of an adsorbate by finite differences in our DFT code (70 atoms): 488 s on 16 vCPUs (AMD EPYC)."]}